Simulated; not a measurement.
{"formula": "CsLi3Ca4Br12", "space_group": "Im-3", "property": "orbital make-up of the electronic states", "method": {"name": "r²SCAN+rVV10, with Löwdin's projections of the states", "program": "our DFT code", "known_error": "In our tests on 61 crystals, our DFT code and VASP agreed within 0.05 eV on a centre and 1 point on a share nine times in ten, but another choice of orbitals often changes a share by 10 to 60% of itself, and typically moves a centre by 0.1 eV, or by 0.3 for an early metal's d and 0.7 for a metal's p."}, "notes": ["Our DFT code projects the states on free atoms' orbitals, made orthogonal by Löwdin's method, and our own script averages over energy, so counts and shares are approximate.", "A shell's centre is the mean energy of the middle 80% of its filled states, over all its element's atoms, and its marks are the means around their 10% and 90% points. Its count includes its share of the bonds, so a formally empty shell has one too.", "Energies are from the valence-band top, and states are counted down to −17 eV. A shell may have gaps between its marks, so its centre is a mean and needn't be a level. Weight in a distant band can pull a mark far out, and the centre too.", "The shares of the highest filled and the lowest empty state are means over any states that are degenerate with them. Those within 0.3 eV can differ, since a flatter band nearby can outweigh that state.", "The empty d shell of Ca is projected on for the shares, and not for the counts.", "The empty d shell of Cs isn't projected on, so the other atoms' shares take in part of that weight.", "The d shell of Ca is wide enough to take in part of the neighbours' states, so its weight in the filled states can be too high.", "These states are calculated without spin–orbit coupling, which would split Br 4p and Cs 5p.", "The remaining notes are on the crystal's structure and ground state.", "The gap of a halide in r²SCAN+rVV10 is typically 25 to 35% too narrow, by our tests."], "caution": "Some of these results are doubtful; see the notes after them.", "structure": {"cell": {"a": 10.622}, "sites": [["Cs", "2a", 0, 0, 0], ["Li", "6b", 0, 0.5, 0.5], ["Ca", "8c", 0.25, 0.25, 0.25], ["Br", "24g", 0, 0.173, 0.3173]], "relaxed_in": "r²SCAN+rVV10", "starting_structure": "a calculated one from the Alexandria database"}, "values": {"filled_shells": {"Cs 5p": {"electrons_per_atom": 6.0, "centre_eV": -6.38, "lower_mark_eV": -6.4, "upper_mark_eV": -6.4}, "Br 4p": {"electrons_per_atom": 5.8, "centre_eV": -1.19, "lower_mark_eV": -2.2, "upper_mark_eV": -0.3}}, "shares_within_0.3_eV_of_the_valence_band_top_percent": {"Br 4p": 97, "Ca 3d": 2, "the rest": 1}, "shares_within_0.3_eV_of_the_conduction_band_bottom_percent": {"Ca 3d": 5, "Br 4p": 2, "the rest": 93}, "shares_of_the_highest_filled_state_percent": {"Br 4p": 99, "the rest": 1}, "shares_of_the_lowest_empty_state_percent": {"the rest": 99}}, "ground_state": {"method": "r²SCAN+rVV10", "program": "our DFT code", "energy_above_hull_meV_per_atom": 36, "magnetic_order": "none"}, "notes_on_the_results": {"notes": ["The highest energy at which Cs 5p holds most of the states is −6.36 eV, and the next band begins 3.85 eV above that.", "The rest of the states lies in shells that aren't named, such as most elements' outer s, or in no orbital, as between the atoms. At the conduction-band bottom it is so large that the named shells are a poor description. Most metals' empty p shells aren't projected on, so their neighbours' counts and shares take in part of that weight."]}, "run_times": {"this_property": ["Our DFT code, r²SCAN+rVV10 single point with density of states, 2 runs (20 atoms, 4×4×4 k-mesh, 8×8×8 k-mesh for the density of states): 14 to 31 s each on 16 vCPUs.", "Of these, the runs added for the analysis of the shells (methods run: r²SCAN+rVV10) used 8.3 vCPU-minutes.", "Of these, the runs added for the analysis of the band edges (methods run: r²SCAN+rVV10) used 3.7 vCPU-minutes.", "A calculation may also rest on runs that weren't added for it."]}}